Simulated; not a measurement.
{"formula": "Mg2AgGa2", "space_group": "P4/mbm", "property": "orbital make-up of the electronic states", "method": {"name": "r²SCAN, with Löwdin's projections of the states", "program": "our DFT code", "known_error": "In our tests on 61 crystals, our DFT code and VASP agreed within 0.05 eV on a centre and 1 point on a share nine times in ten, but another choice of orbitals often changes a share by 10 to 60% of itself, and typically moves a centre by 0.1 eV, or by 0.3 for an early metal's d and 0.7 for a metal's p."}, "notes": ["Our DFT code projects the states on free atoms' orbitals, made orthogonal by Löwdin's method, and our own script averages over energy, so counts and shares are approximate.", "A shell's centre is the mean energy of the middle 80% of its filled states, over all its element's atoms, and its marks are the means around their 10% and 90% points. Its count includes its share of the bonds, so a formally empty shell has one too.", "Energies are from the Fermi level, and states are counted down to −12 eV, or −17 for Ga 4s and Ga 4p. A shell may have gaps between its marks, so its centre is a mean and needn't be a level. Weight in a distant band can pull a mark far out, and the centre too.", "Densities of states are of both spins, and are converged to about 5%, except beside narrow peaks and in dips. Those at the Fermi level are averaged over about 0.1 eV, so beside a steep edge they take in its tail.", "The rest of the states lies in shells that aren't named, such as most elements' outer s, or in no orbital, as between the atoms. Most metals' empty p shells aren't projected on, so their neighbours' counts and shares take in part of that weight."], "structure": {"cell": {"a": 6.711, "c": 4.175}, "sites": [["Mg", "4g", 0.1687, 0.6687, 0], ["Ag", "2b", 0, 0, 0.5], ["Ga", "4h", 0.3669, 0.8669, 0.5]], "relaxed_in": "r²SCAN", "starting_structure": "a calculated one from the Alexandria database"}, "values": {"filled_shells": {"Ag 4d": {"electrons_per_atom": 9.7, "centre_eV": -5.42, "lower_mark_eV": -6.2, "upper_mark_eV": -4.5}, "Ga 4s": {"electrons_per_atom": 1.4, "centre_eV": -6.56, "lower_mark_eV": -9.2, "upper_mark_eV": -2.0}, "Ga 4p": {"electrons_per_atom": 3.1, "centre_eV": -2.91, "lower_mark_eV": -6.8, "upper_mark_eV": -0.6}}, "states_at_the_fermi_level_per_eV_per_atom": 0.3, "mean_states_per_eV_per_atom_in_ranges_from_the_fermi_level": {"−1.5 to 0 eV": 0.34, "−0.3 to 0 eV": 0.3, "0 to 0.3 eV": 0.29, "0 to 1.5 eV": 0.3}, "shares_at_the_fermi_level_percent": {"Ga 4p": 67, "Ga 4s": 8, "Ag 4d": 3, "the rest": 22}, "states_at_the_fermi_level_per_eV_per_atom_of_its_element": {"Ag 4d": 0.046, "Ga 4s": 0.06, "Ga 4p": 0.5}}, "ground_state": {"method": "r²SCAN", "program": "our DFT code", "energy_above_hull_meV_per_atom": 41, "magnetic_order": "none"}, "notes_on_the_results": {"notes": ["Within 1.5 eV of the Fermi level the density of states, per eV and atom and averaged over about 0.1 eV, is highest (0.38) at the lower end of that range. Within 1.5 eV of the Fermi level it is lowest (0.24) at +0.40 eV."]}, "run_times": {"this_property": ["Our DFT code, r²SCAN single point with density of states (10 atoms, 324 k-points, 1,600-point k-mesh for the density of states): 21 s on 16 vCPUs (Intel Xeon)."]}}